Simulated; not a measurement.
{"formula": "Al4C3", "space_group": "R-3m", "property": "barrier to an ion's migration", "of": {"ion": "C", "charge": -4, "mechanism": "vacancy", "path": "the easiest"}, "method": {"name": "r²SCAN in a supercell, on paths from nudged elastic bands in the learned potential PET-MAD", "program": "The DFT code, with UPET 0.3.1 and ASE 3.30 for the paths", "known_error": "Ions with a charge of over 2, whose supercells err more, weren't tested against measurements, but plain r²SCAN missed 15 measured barriers of other vacancies by 0.12 eV on average."}, "notes": ["The remaining notes are on the crystal's structure and ground state.", "The gap in r²SCAN is typically 20 to 30% too narrow, by our tests."], "caution": "Some of these results are doubtful; see the notes after them.", "structure": {"cell": {"a": 3.337, "c": 24.948}, "sites": [["Al", "6c", 0, 0, 0.1301], ["Al", "6c", 0, 0, 0.2935], ["C", "3a", 0, 0, 0], ["C", "6c", 0, 0, 0.2168]], "relaxed_in": "r²SCAN", "starting_structure": "a measured one from the Crystallography Open Database"}, "values": {"barrier_eV": null}, "ground_state": {"method": "r²SCAN", "program": "dft", "energy_above_hull_meV_per_atom": 0, "magnetic_order": "none"}, "notes_on_the_results": {"notes": ["No barrier is given, since with the charge of C as a simple ion, the vacancy's supercell has an empty level that is no higher than the top of the crystal's valence band, so the vacancy wouldn't keep that charge in r²SCAN.", "The search ran in the learned potential PET-MAD, in a supercell of 112 atoms that repeats every 11.3 Å, with the crystal's lattice held. The vacancy is made by removing C⁴⁻, against a uniform background charge. A real vacancy may take a lower charge than that.", "As the potential relaxes it, without DFT, the vacancy is lowest at C2. It is 0.68 eV higher at C1.", "Energies are counted from the vacancy's lowest form, and the potential's values, with the same correction for the cell's size, are in brackets. Those come from structures that the potential relaxed and DFT didn't. The vacancy's hop calculated in r²SCAN is one from C2 to C2, of 3.34 Å along a, with its saddle at 3.32 eV (4.00).", "The potential's own energies, on structures that it relaxed and DFT didn't, give 4.00 eV. Taken as they stand, DFT's give a path in the ab plane at 3.32 eV, which includes +0.10 eV for the cell's size, from structures that the potential relaxed and DFT didn't. That figure fails a check, so it may be far off, and doesn't count as a value.", "In the supercell the potential has 3.90 eV for the saddle that limits its own easiest path, and on the same structures, with no atom moved, a second potential, PET-OMat, has 3.30 eV."]}, "run_times": {"this_property": ["The learned potential PET-MAD, relaxations and nudged elastic bands for a vacancy's hops (111 atoms, at least 5 paths, minima and saddles relaxed again with 223 atoms): 41 min on 16 vCPUs (AMD EPYC).", "The learned potential PET-MAD, finite-difference Hessian to precondition DFT's steps, 2 runs (111 atoms): 3.5 to 3.6 min each on 4 vCPUs (AMD EPYC).", "r²SCAN single point, 13 runs (111 atoms, 1 k-point, charged cell): 10 to 20 s each on 4 vCPUs (AMD EPYC), summing to 2.6 min.", "Together these used 12 vCPU-hours."]}}